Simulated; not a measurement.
{"formula": "BaGa2H2", "space_group": "P-3m1", "property": "Raman spectrum", "method": {"name": "harmonic modes at Γ, from force constants by perturbation theory in r²SCAN", "program": "The DFT code, with our own scripts for the modes and their symmetries", "known_error": "In our tests on 8 metals, half of 23 measured Raman lines were met within 2.1%, but three were 13 to 15% off."}, "notes": ["Only a few kinds of bond are examined in naming a mode's motion, so it may also stretch others.", "The lines' areas aren't calculated.", "The k-points can move a metal's low modes far: in our tests a denser mesh raised one by half in one metal, and made a large imaginary one real in another."], "caution": "Some of these results are doubtful; see the notes after them.", "structure": {"cell": {"a": 4.513, "c": 4.96}, "sites": [["Ba", "1a", 0, 0, 0], ["Ga", "2d", "1/3", "2/3", 0.468], ["H", "2d", "1/3", "2/3", 0.131]], "relaxed_in": "r²SCAN", "starting_structure": "a measured one, of the deuterated compound, from the Crystallography Open Database"}, "values": {"lines_allowed_by_symmetry": 4, "strongest_line_cm-1": null, "strongest_line_percent_of_area": null, "strongest_line_efficiency_1e-9_per_cm_per_sr": null, "total_efficiency_1e-9_per_cm_per_sr": null, "lines": [{"frequency_cm-1": 177, "symmetry": "A1g", "kinetic_energy_and_motion": "Ga 99%; shifts GaH groups"}, {"frequency_cm-1": 204, "symmetry": "Eg", "kinetic_energy_and_motion": "Ga 100%; shifts GaH groups"}, {"frequency_cm-1": 844, "symmetry": "Eg", "kinetic_energy_and_motion": "H 100%; turns GaH groups"}, {"frequency_cm-1": 1478, "symmetry": "A1g", "kinetic_energy_and_motion": "H 99%; stretches Ga–H"}], "optical_modes_by_where_symmetry_allows_them": {"Raman": "2A1g + 2Eg", "infrared": "2A2u + 2Eu"}}, "ground_state": {"method": "r²SCAN", "program": "dft", "energy_above_hull_meV_per_atom": 0, "magnetic_order": "none"}, "notes_on_the_results": {"notes": ["In r²SCAN the crystal has no gap, so any laser would be in resonance.", "A separate calculation of its harmonic spectrum, by frozen waves, found no imaginary mode at its own wavevectors."]}, "run_times": {"this_property": ["r²SCAN DFPT Γ-point phonons with their ground state (5 atoms, 1,152 k-points): 1.9 min on 16 vCPUs (Intel Xeon)."]}}